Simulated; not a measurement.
{"material": "GaN/In₀.₂₅Al₀.₇₅N on ZnO(0001)", "family": "junctions of wurtzite nitrides and oxides", "design": {"substrate": "ZnO", "face": "0001", "first": "GaN", "second": "In0.25Al0.75N"}, "junction": "GaN/In₀.₂₅Al₀.₇₅N on ZnO(0001)", "substrate": "ZnO", "face": "0001", "method": "VASP 6.6.1, with our DFT code for larger cells. Each layer is strained to the substrate's lattice and relaxed in r²SCAN+rVV10. Its band edges are HSE06's, plus the shift that spin–orbit coupling gives the valence edge in r²SCAN. A superlattice of the two, relaxed in r²SCAN, lines them up. An alloy's conduction edge is the centre of its lowest unfolded valley. For the second layer, our DFT code then relaxed the small cell and several random ones of 256 atoms in r²SCAN+rVV10, under the same strain, and calculated their levels in HSE06. The random cells' mean edges take the place of the small cell's. They are lined up with that cell by the mean potential at their atoms. The two programs' energies are matched at the small cell's highest filled and lowest empty levels, and our DFT code's unfolded weights are scaled to match VASP's in the small cell. The superlattice, the spin–orbit shift and the structures that are shown are the small cell's.", "check_against_measurements": {"summary": "Against ten measured wurtzite junctions, all with GaN or ZnO as one side, changes in the barrier for holes were worse than predicting none. That comes from ScAlN on GaN, which missed a second-hand value (Jin et al., 2020, as quoted by Lonergan et al., 2026) by 0.79 eV. Our DFT code gives the same barrier within 0.01, and the cause is unchecked. Scandium was left out of these rules after that was seen. The other nine missed by 0.07 on average, where their measured barriers average only 0.11 and none is over 0.25, so they miss the bar too. Of four barriers for electrons, two came out at about half the measured value, and one at over twice it. Larger barriers are unchecked, and the gaps weren't scored.", "properties": {"barrier for electrons": {"bar": "missed, with only four measured junctions against the six needed, which were 0.18 eV off on barriers that average 0.33", "least_change_taken_as_resolved": "0.35 eV"}, "barrier for holes": {"bar": "missed, with an error in a change of 0.25 eV, or 0.09 without one junction with scandium, where predicting no change has 0.17 and the bar is half of that", "least_change_taken_as_resolved": "0.35 eV"}}, "failed": {"barrier for holes, counting one junction with scandium, which was then left out of the family": "an error in a change of 0.25 eV, against a bar of 0.09 and 0.17 for predicting no change"}}, "limits": "The atoms are at rest and the interfaces abrupt. Each layer is taken as coherent and uniform, whether or not it could be grown so. This method's gaps are mostly too small, by up to about 0.3 eV in cubic III–V compounds, 0.5 in cubic II–VI ones and 0.9 in ZnO, so it can close a narrow gap that is really open. On this polar face the layers' polarisation gives them fields. The barriers are the steps at the interfaces, without those. In the second layer, the small cell lines indium up in a chain, which tends to lift and split its top valence levels. That is why the edges are from larger cells. The splitting and the structures that are shown, the superlattice's too, have the chain, and aren't the random alloy's. The random cells' standard errors are only from the scatter between them, and their edges aren't known to have converged with their size. In the second layer, the highest level of some random cells is a tail state with little of Γ's weight, and their band itself lies lower. The line-up is the mean over two cuts of the alloy's cell, of which the first is shown. The check against measurements was made without the larger cells, so it doesn't test that step.", "definition": "A barrier is the step in energy that a carrier meets in passing from the first layer into the second, as the mean of the superlattice's two interfaces. For electrons it is the second layer's conduction edge less the first's, and for holes the first layer's valence edge less the second's.", "barriers_eV": {"HSE06": {"electrons": 0.117, "holes": 0.376}, "HSE06 with spin–orbit coupling": {"electrons": 0.117, "holes": 0.377}}, "alignment_as_calculated": "of type I, with both carriers in the first layer, though its smaller barrier is near enough to zero for the method's error to change the type", "fields_along_0001_in_the_superlattices_layers_MV_per_cm": [-1.1, 1.5], "first_layer": {"material": "GaN", "cell": "four atoms", "unstrained_a_by_Vegards_law_A": 3.182, "mean_strain_in_plane_percent": 1.45, "strain_along_growth_axis_percent": -0.68, "mean_tensile_stress_in_plane_GPa": 6.2, "mean_bond_lengths_A": {"Ga–N": 1.961}, "band_gap_eV": {"HSE06": 3.035, "HSE06 with spin–orbit coupling": 3.036}, "HSE06_valleys_above_conduction_edge_eV": {"Γ": [0.0], "U": [2.31, 2.31, 2.31], "M": [3.06, 3.06, 3.06], "K": [3.4]}, "r2SCAN_splitting_of_top_two_valence_bands_eV": 0.08, "structure_before_relaxing": {"cell_A": [[3.228, 0.0, 0.0], [-1.614, 2.796, 0.0], [0.0, 0.0, 5.137]], "symbols": ["Ga", "N", "Ga", "N"], "positions_A": [[0.0, 1.864, 1.284], [0.0, 1.864, 3.21], [1.614, 0.932, 3.852], [1.614, 0.932, 0.642]]}, "structure_after_relaxing": {"cell_A": [[3.228, 0.0, 0.0], [-1.614, 2.796, 0.0], [0.0, 0.0, 5.146]], "symbols": ["Ga", "N", "Ga", "N"], "positions_A": [[0.0, 1.864, 1.273], [0.0, 1.864, 3.229], [1.614, 0.932, 3.846], [1.614, 0.932, 0.657]]}}, "second_layer": {"material": "In0.25Al0.75N", "cell": "one special quasirandom structure of 32 atoms, and 6 random cells of 256 for its edges", "unstrained_a_by_Vegards_law_A": 3.212, "mean_strain_in_plane_percent": 0.5, "strain_along_growth_axis_percent": 0.06, "mean_tensile_stress_in_plane_GPa": 2.6, "mean_bond_lengths_A": {"Al–N": 1.919, "In–N": 2.112}, "band_gap_eV": {"HSE06": 3.527, "HSE06 with spin–orbit coupling": 3.53}, "standard_errors_of_the_random_cells_mean_eV": {"valence_edge": 0.017, "conduction_edge": 0.006, "gap": 0.022}, "small_cells_HSE06_valleys_above_its_own_conduction_edge_eV": {"Γ": [0.0], "U": [1.91, 1.9, 1.9], "K": [2.44], "M": [2.68, 2.65, 2.67]}, "small_cells_r2SCAN_splitting_of_top_two_valence_bands_by_strain_and_its_low_symmetry_eV": 0.097, "small_cells_own_highest_level_above_the_valence_edge_eV": 0.056, "structure_before_relaxing": {"cell_A": [[6.456, 0.0, 0.0], [-3.228, 5.591, 0.0], [0.0, 0.0, 10.281]], "symbols": ["In", "N", "Al", "N", "Al", "N", "Al", "N", "Al", "N", "In", "N", "Al", "N", "Al", "N", "Al", "N", "Al", "N", "In", "N", "Al", "N", "Al", "N", "Al", "N", "In", "N", "Al", "N"], "positions_A": [[0.0, 1.864, 1.285], [0.0, 1.864, 3.213], [1.614, 0.932, 3.855], [1.614, 0.932, 0.643], [0.0, 1.864, 6.426], [0.0, 1.864, 8.354], [1.614, 0.932, 8.996], [1.614, 0.932, 5.783], [-1.614, 4.659, 1.285], [-1.614, 4.659, 3.213], [0.0, 3.727, 3.855], [0.0, 3.727, 0.643], [-1.614, 4.659, 6.426], [-1.614, 4.659, 8.354], [0.0, 3.727, 8.996], [0.0, 3.727, 5.783], [3.228, 1.864, 1.285], [3.228, 1.864, 3.213], [4.842, 0.932, 3.855], [4.842, 0.932, 0.643], [3.228, 1.864, 6.426], [3.228, 1.864, 8.354], [4.842, 0.932, 8.996], [4.842, 0.932, 5.783], [1.614, 4.659, 1.285], [1.614, 4.659, 3.213], [3.228, 3.727, 3.855], [3.228, 3.727, 0.643], [1.614, 4.659, 6.426], [1.614, 4.659, 8.354], [3.228, 3.727, 8.996], [3.228, 3.727, 5.783]]}, "structure_after_relaxing": {"cell_A": [[6.456, 0.0, 0.0], [-3.228, 5.591, 0.0], [0.0, 0.0, 10.318]], "symbols": ["In", "N", "Al", "N", "Al", "N", "Al", "N", "Al", "N", "In", "N", "Al", "N", "Al", "N", "Al", "N", "Al", "N", "In", "N", "Al", "N", "Al", "N", "Al", "N", "In", "N", "Al", "N"], "positions_A": [[0.014, 1.859, 1.231], [0.016, 1.732, 3.33], [1.596, 0.903, 3.854], [1.746, 0.857, 0.578], [-0.006, 1.828, 6.473], [-0.012, 1.838, 8.443], [1.621, 0.91, 9.022], [1.498, 0.845, 5.789], [-1.617, 4.683, 1.228], [-1.722, 4.752, 3.111], [-0.02, 3.754, 3.88], [-0.017, 3.877, 0.602], [-1.639, 4.657, 6.472], [-1.653, 4.654, 8.408], [-0.027, 3.739, 9.014], [-0.121, 3.651, 6.02], [3.218, 1.842, 1.268], [3.216, 1.853, 3.224], [4.86, 0.926, 3.805], [4.709, 0.874, 0.634], [3.236, 1.882, 6.42], [3.226, 1.876, 8.565], [4.819, 0.927, 9.083], [4.978, 0.999, 5.685], [1.607, 4.676, 1.223], [1.723, 4.732, 3.138], [3.247, 3.758, 3.733], [3.233, 3.719, 0.699], [1.671, 4.662, 6.485], [1.627, 4.653, 8.618], [3.234, 3.723, 9.115], [3.387, 3.815, 5.619]]}}, "superlattice_before_relaxing": {"cell_A": [[6.456, 0.0, 0.0], [-3.228, 5.591, 0.0], [0.0, 0.0, 30.914]], "symbols": ["Ga", "N", "Ga", "N", "Ga", "N", "Ga", "N", "Ga", "N", "Ga", "N", "Ga", "N", "Ga", "N", "Ga", "N", "Ga", "N", "Ga", "N", "Ga", "N", "Ga", "N", "Ga", "N", "Ga", "N", "Ga", "N", "Ga", "N", "Ga", "N", "Ga", "N", "Ga", "N", "Ga", "N", "Ga", "N", "Ga", "N", "Ga", "N", "In", "N", "Al", "N", "Al", "N", "Al", "N", "Al", "N", "In", "N", "Al", "N", "Al", "N", "Al", "N", "Al", "N", "In", "N", "Al", "N", "Al", "N", "Al", "N", "In", "N", "Al", "N", "In", "N", "Al", "N", "Al", "N", "In", "N", "Al", "N", "Al", "N", "Al", "N", "Al", "N"], "positions_A": [[-0.0, 1.864, 1.273], [0.0, 1.864, 3.229], [1.614, 0.932, 3.846], [1.614, 0.932, 0.657], [-0.0, 1.864, 6.419], [0.0, 1.864, 8.375], [1.614, 0.932, 8.992], [1.614, 0.932, 5.802], [-0.0, 1.864, 11.564], [0.0, 1.864, 13.521], [1.614, 0.932, 14.137], [1.614, 0.932, 10.948], [-1.614, 4.659, 1.273], [-1.614, 4.659, 3.229], [-0.0, 3.727, 3.846], [-0.0, 3.727, 0.657], [-1.614, 4.659, 6.419], [-1.614, 4.659, 8.375], [-0.0, 3.727, 8.992], [-0.0, 3.727, 5.802], [-1.614, 4.659, 11.564], [-1.614, 4.659, 13.521], [-0.0, 3.727, 14.137], [-0.0, 3.727, 10.948], [3.228, 1.864, 1.273], [3.228, 1.864, 3.229], [4.842, 0.932, 3.846], [4.842, 0.932, 0.657], [3.228, 1.864, 6.419], [3.228, 1.864, 8.375], [4.842, 0.932, 8.992], [4.842, 0.932, 5.802], [3.228, 1.864, 11.564], [3.228, 1.864, 13.521], [4.842, 0.932, 14.137], [4.842, 0.932, 10.948], [1.614, 4.659, 1.273], [1.614, 4.659, 3.229], [3.228, 3.727, 3.846], [3.228, 3.727, 0.657], [1.614, 4.659, 6.419], [1.614, 4.659, 8.375], [3.228, 3.727, 8.992], [3.228, 3.727, 5.802], [1.614, 4.659, 11.564], [1.614, 4.659, 13.521], [3.228, 3.727, 14.137], [3.228, 3.727, 10.948], [0.014, 1.859, 16.668], [0.016, 1.732, 18.767], [1.596, 0.903, 19.291], [1.746, 0.857, 16.015], [-0.006, 1.828, 21.91], [-0.012, 1.838, 23.88], [1.621, 0.91, 24.459], [1.498, 0.845, 21.226], [-1.617, 4.683, 16.665], [-1.722, 4.752, 18.548], [-0.02, 3.754, 19.316], [-0.017, 3.877, 16.039], [-1.639, 4.657, 21.909], [-1.653, 4.654, 23.845], [-0.027, 3.739, 24.451], [-0.121, 3.651, 21.457], [3.218, 1.842, 16.705], [3.216, 1.853, 18.661], [4.86, 0.926, 19.242], [4.709, 0.874, 16.071], [3.236, 1.882, 21.857], [3.226, 1.876, 24.002], [4.819, 0.927, 24.52], [4.978, 0.999, 21.122], [1.607, 4.676, 16.66], [1.723, 4.732, 18.575], [3.247, 3.758, 19.17], [3.233, 3.719, 16.136], [1.671, 4.662, 21.922], [1.627, 4.653, 24.055], [3.234, 3.723, 24.551], [3.387, 3.815, 21.056], [0.014, 1.859, 26.986], [0.016, 1.732, 29.085], [1.596, 0.903, 29.609], [1.746, 0.857, 26.333], [-1.617, 4.683, 26.983], [-1.722, 4.752, 28.866], [-0.02, 3.754, 29.634], [-0.017, 3.877, 26.357], [3.218, 1.842, 27.023], [3.216, 1.853, 28.979], [4.86, 0.926, 29.56], [4.709, 0.874, 26.389], [1.607, 4.676, 26.978], [1.723, 4.732, 28.893], [3.247, 3.758, 29.488], [3.233, 3.719, 26.454]]}, "superlattice_after_relaxing": {"cell_A": [[6.456, 0.0, 0.0], [-3.228, 5.591, 0.0], [0.0, 0.0, 30.914]], "symbols": ["Ga", "N", "Ga", "N", "Ga", "N", "Ga", "N", "Ga", "N", "Ga", "N", "Ga", "N", "Ga", "N", "Ga", "N", "Ga", "N", "Ga", "N", "Ga", "N", "Ga", "N", "Ga", "N", "Ga", "N", "Ga", "N", "Ga", "N", "Ga", "N", "Ga", "N", "Ga", "N", "Ga", "N", "Ga", "N", "Ga", "N", "Ga", "N", "In", "N", "Al", "N", "Al", "N", "Al", "N", "Al", "N", "In", "N", "Al", "N", "Al", "N", "Al", "N", "Al", "N", "In", "N", "Al", "N", "Al", "N", "Al", "N", "In", "N", "Al", "N", "In", "N", "Al", "N", "Al", "N", "In", "N", "Al", "N", "Al", "N", "Al", "N", "Al", "N"], "positions_A": [[-0.009, 1.822, 1.246], [-0.007, 1.838, 3.211], [1.61, 0.927, 3.831], [1.62, 0.908, 0.59], [-0.002, 1.861, 6.397], [0.002, 1.864, 8.359], [1.612, 0.931, 8.98], [1.614, 0.929, 5.79], [0.004, 1.869, 11.576], [0.005, 1.874, 13.556], [1.651, 0.93, 14.11], [1.614, 0.936, 10.943], [-1.647, 4.655, 1.276], [-1.636, 4.655, 3.229], [-0.006, 3.715, 3.801], [-0.008, 3.72, 0.808], [-1.612, 4.654, 6.398], [-1.609, 4.659, 8.36], [0.002, 3.725, 8.979], [-0.003, 3.721, 5.773], [-1.614, 4.658, 11.546], [-1.616, 4.659, 13.504], [0.008, 3.764, 14.134], [0.005, 3.728, 10.942], [3.221, 1.858, 1.221], [3.222, 1.86, 3.193], [4.834, 0.926, 3.832], [4.819, 0.907, 0.583], [3.226, 1.856, 6.413], [3.229, 1.86, 8.37], [4.848, 0.931, 8.979], [4.837, 0.929, 5.791], [3.235, 1.874, 11.536], [3.237, 1.884, 13.487], [4.82, 0.928, 14.12], [4.852, 0.936, 10.941], [1.63, 4.656, 1.275], [1.623, 4.655, 3.229], [3.222, 3.714, 3.846], [3.219, 3.721, 0.546], [1.607, 4.654, 6.398], [1.612, 4.659, 8.36], [3.23, 3.729, 8.965], [3.225, 3.718, 5.801], [1.624, 4.66, 11.546], [1.63, 4.661, 13.505], [3.234, 3.728, 14.154], [3.233, 3.733, 10.922], [0.017, 1.862, 16.665], [0.023, 1.74, 18.772], [1.602, 0.913, 19.301], [1.769, 0.874, 16.049], [-0.001, 1.835, 21.924], [-0.014, 1.84, 23.893], [1.615, 0.91, 24.48], [1.501, 0.85, 21.235], [-1.606, 4.695, 16.674], [-1.718, 4.76, 18.558], [-0.012, 3.762, 19.323], [0.012, 3.897, 16.096], [-1.634, 4.663, 21.924], [-1.654, 4.656, 23.858], [-0.031, 3.738, 24.472], [-0.118, 3.657, 21.464], [3.233, 1.856, 16.723], [3.23, 1.865, 18.675], [4.873, 0.939, 19.264], [4.711, 0.873, 16.07], [3.238, 1.885, 21.874], [3.222, 1.876, 24.018], [4.818, 0.928, 24.53], [4.982, 1.006, 21.14], [1.627, 4.69, 16.695], [1.738, 4.746, 18.599], [3.258, 3.768, 19.194], [3.236, 3.729, 16.142], [1.671, 4.667, 21.937], [1.622, 4.653, 24.069], [3.232, 3.724, 24.561], [3.391, 3.82, 21.076], [-0.001, 1.849, 27.019], [-0.009, 1.716, 29.128], [1.609, 0.912, 29.599], [1.734, 0.853, 26.356], [-1.632, 4.676, 27.008], [-1.75, 4.74, 28.898], [-0.009, 3.763, 29.607], [-0.027, 3.87, 26.38], [3.215, 1.844, 27.025], [3.213, 1.856, 28.968], [4.825, 0.909, 29.587], [4.702, 0.872, 26.392], [1.606, 4.675, 26.981], [1.728, 4.734, 28.883], [3.215, 3.74, 29.527], [3.228, 3.717, 26.455]]}, "run_times": ["r²SCAN+rVV10 relaxation of the 32-atom cell in our DFT code (32 atoms): 15 s on 16 vCPUs (AMD EPYC).", "HSE06 levels of the 32-atom cell in our DFT code (32 atoms): 24 s on 16 vCPUs (AMD EPYC).", "r²SCAN+rVV10 relaxation of a random cell of 256 atoms in our DFT code, 6 runs (256 atoms): 140 to 261 s each on 32 vCPUs (AMD EPYC, Intel Xeon).", "HSE06 levels of a random cell of 256 atoms in our DFT code, 6 runs (256 atoms): 11 to 19 s each on one H200."]}